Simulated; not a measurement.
{"formula": "Na2BaMg(PO4)2", "space_group": "P-3", "property": "spin–orbit splittings at the band edges", "method": {"name": "r²SCAN with spin–orbit coupling", "program": "dft", "known_error": "In our tests on 11 semiconductors with no atom heavier than tellurium, r²SCAN's split-off energies were typically 5% under the measured ones (in Carrier and Wei, arXiv:cond-mat/0403409), while its gaps are usually too narrow, and its spin splittings have had only one test against measurement (Sakano et al., arXiv:1205.3005)."}, "notes": ["The bands, and so the gap, were made self-consistent with spin–orbit coupling, with no atom moved.", "The crystal has an inversion, which with time reversal keeps every level twofold, so no band's spins are split.", "Coordinates of k are in the reciprocal axes of the conventional cell.", "The remaining notes are on the crystal's structure and ground state.", "The gap in r²SCAN is typically 20 to 30% too narrow, by our tests."], "values": {"r²SCAN_gap_without_the_coupling_eV": 6.06, "r²SCAN_gap_with_the_coupling_eV": 6.06, "valence_top_at": "near k = (0.67, −0.33, 0.04)", "conduction_bottom_at": "Γ", "valence_spin_splitting_meV": 0, "valence_spin_splitting_coefficient_α_eV_Å": 0, "conduction_spin_splitting_meV": 0, "conduction_spin_splitting_coefficient_α_eV_Å": 0}, "structure": {"cell": {"a": 5.299, "c": 6.966}, "sites": [["Na", "2d", "1/3", "2/3", 0.3203], ["Ba", "1a", 0, 0, 0], ["Mg", "1b", 0, 0, 0.5], ["P", "2d", "1/3", "2/3", 0.7563], ["O", "2d", "1/3", "2/3", 0.9754], ["O", "6g", 0.1282, 0.3565, 0.678]], "relaxed_in": "r²SCAN", "starting_structure": "a measured one from the Crystallography Open Database"}, "ground_state": {"method": "r²SCAN", "program": "dft", "energy_above_hull_meV_per_atom": 0, "magnetic_order": "none"}, "notes_on_the_results": {"notes": ["Without the coupling, neither edge is a threefold level that lies clear of the other bands, so no split-off energy is given."]}, "run_times": {"this_property": ["r²SCAN+SOC single point with band energies (14 atoms, 72 k-points, with a search for the band edges over many further k-points): 13 s on 16 vCPUs (AMD EPYC)."]}}